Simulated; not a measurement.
{"formula": "ScCu2Zn2Ga2", "space_group": "C2/m", "property": "plasma frequency and Fermi velocity", "method": {"name": "r²SCAN", "program": "The DFT code and BoltzTraP2 26.3.1", "known_error": "In our tests on 28 metals, its plasma frequencies missed the measured ones by 13% in the median and were mostly too high, most of all in the magnets Fe and FeSn, at 1.7 and 2.6 times the measured."}, "notes": ["BoltzTraP2 interpolated the bands from 11052 irreducible k-points. The sums over the Fermi surface are at 300 K, without spin–orbit coupling. The plasma frequency is Drude's, unscreened. All electrons are taken to have one mean free path λ, which isn't calculated. Correlations that make electrons heavier are left out."], "structure": {"cell": {"a": 7.716, "b": 4.008, "c": 6.983, "beta": 101.97}, "sites": [["Sc", "2a", 0, 0, 0], ["Cu", "4i", 0.1252, 0, 0.4183], ["Zn", "4i", 0.412, 0, 0.3086], ["Ga", "4i", 0.2868, 0, 0.7797]], "relaxed_in": "r²SCAN", "starting_structure": "a calculated one from the Alexandria database"}, "values": {"plasma_frequency_eV": 5.12, "rms_fermi_velocity_1e5_m_per_s": 7.3, "resistivity_times_mean_free_path_1e-16_ohm_m2": 14.4, "lowest_plasma_frequency_eV": 4.58, "highest_plasma_frequency_eV": 5.45, "resistivity_times_mean_free_path_along_best_axis_1e-16_ohm_m2": 12.7, "resistivity_times_mean_free_path_along_worst_axis_1e-16_ohm_m2": 17.4}, "ground_state": {"method": "r²SCAN", "program": "dft", "energy_above_hull_meV_per_atom": 101, "magnetic_order": "none"}, "notes_on_the_results": {"notes": ["The plasma frequency is 5.45 eV along b, 5.28 normal to the ab plane and 4.58 along a, with a root mean square of 5.12. On their own k-mesh, these sums have 0.28 states per eV and atom at the Fermi level.", "The resistivity times λ is 12.7 × 10⁻¹⁶ Ω m² along b, 14.0 at 4° from the normal to the ab plane and 17.4 at 4° from a, with a harmonic mean of 14.4."]}, "run_times": {"this_property": ["r²SCAN single point with band energies, 15 runs (7 atoms, 420 k-points): from 8 s (bands at 184 k-points) to 25 s (bands at 1,842 k-points) on 16 vCPUs (AMD EPYC), summing to 4.0 min.", "BoltzTraP2, band interpolation and Boltzmann transport, 3 runs (7 atoms, 5 bands): from 8 s (184 irreducible k-points) to 13 s (1,418 irreducible k-points) on 4 vCPUs (AMD EPYC), summing to 31 s.", "BoltzTraP2, band interpolation and Boltzmann transport, 2 runs (7 atoms, 5 bands): 45 s (4,242 irreducible k-points) and 5.3 min (11,052 irreducible k-points) on 32 vCPUs (Intel Xeon).", "Together these used 4.3 vCPU-hours."]}}